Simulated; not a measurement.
{"material": "amorphous Sb₂₃Ge₆In₆Te₆₅", "family": "selector and phase-change alloys", "design": {"base": "Te", "second": "Ge", "second_percent": 6, "third": "Sb", "third_percent": 23, "fourth": "In", "fourth_percent": 6}, "nominal_atomic_percent": {"Ge": 6.0, "In": 6.0, "Sb": 23.0, "Te": 65.0}, "method": "One cell of this glass, which learned potentials quenched from the melt and DFT then relaxed. One cell's values scatter about the glass's. The melts were cooled under a load, which was chosen to bring six trial glasses near their measured densities. So fast a quench leaves more disorder than a real glass has, and the composition may really crystallise or unmix. VASP then calculated the cells in r²SCAN+rVV10 at one k-point, without spin. A cell counts as relaxed if no force is over 0.15 eV/Å. A learned potential proposes how the ions follow a strain or a field, and directions in which it slides are pinned. That can leave one cell's modulus a fifth too high. The moduli are Voigt's averages, an upper bound. Neighbours are counted within 0.4 Å of the sum of their covalent radii but not across four-membered rings, and their means are over the atoms. The mean bond length averages each kind of bond's median. The formation energy is from the elements' crystals and molecules, whose runs had their own cutoff and k-meshes, with no correction. The electrons' responses are plain r²SCAN's. The spectrum is of independent electrons on a finer mesh, with the empty bands raised by HSE06's shift. Tauc's line is fitted where α is 100,000 to 400,000 per cm. The index is at 1550 nm, from that spectrum alone. The index leaves out the defects' absorption, below the Tauc gap or under 0.25 eV in r²SCAN. A nearly gapless cell's index can be a fifth from the others'.", "check_against_measurements": {"summary": "Against measurements on chalcogenide films and glasses, this method's mean error, and its root-mean-square error in a change, were: density 3% low and 4% (32 cases, and 1 with no value); Young's modulus 14% low and 20% (32 cases); index 7% high and 11% (18 cases); dielectric constant κ 4% high and 24% (8 cases, and 2 with no value); Tauc gap 22% low and 29% (27 cases). Over amorphous materials of all sorts, they were 1% high and 2% for 50 bond lengths, and 1% high and 13% for 53 coordination numbers. Between like materials the Tauc gap did no better than predicting no change. There were too few cases to judge dielectric constant κ. No formation energy or thermal conductivity was compared.", "properties": {"density": {"bar": "met", "least_change_taken_as_resolved": "10%"}, "Young's modulus": {"bar": "missed, with an error in a change of 20%, against a bar of 13% and 44% for predicting no change", "least_change_taken_as_resolved": "22%"}, "refractive index": {"bar": "missed, with an error in a change of 11%, against a bar of 3.5% and 22% for predicting no change", "least_change_taken_as_resolved": "13%"}, "mean bond length": {"bar": "missed, with an error in a change of 2.7% among films, against a bar of 2% and 22% for predicting no change", "least_change_taken_as_resolved": "4%"}, "mean coordination number": {"bar": "missed, with an error in a change of 13% (15% among films), against a bar of 10% and 69% for predicting no change", "least_change_taken_as_resolved": "17%"}}, "failed": {"Tauc gap, between like materials": "an error in a change of 29%, against a bar of 9% and 24% for predicting no change"}}, "atoms_in_the_cell": {"Ge": 6, "In": 6, "Sb": 22, "Te": 63}, "density_g_per_cm3": 5.754, "youngs_modulus_gpa": 22.74, "mean_coordination": 2.825, "mean_bond_length_angstrom": 2.87, "formation_energy_ev_per_atom": -0.029, "bulk_modulus_gpa": 17.834, "shear_modulus_gpa": 8.831, "failures": [], "structure_from_the_learned_potential": {"cubic_cell_side_angstrom": 14.813, "positions_angstrom": {"Ge": [[1.342, 0.364, 5.61], [13.984, 11.109, 5.196], [12.261, 2.899, 1.494], [9.147, 5.497, 11.694], [6.749, 7.7, 4.975], [3.155, 8.118, 2.7]], "In": [[10.619, 12.866, 9.505], [3.311, 12.627, 2.952], [10.426, 7.981, 4.794], [7.383, 13.607, 0.19], [2.764, 10.194, 9.499], [12.835, 6.367, 14.065]], "Sb": [[7.09, 4.146, 3.711], [10.594, 9.346, 9.242], [14.413, 10.736, 12.065], [13.695, 8.361, 2.429], [11.798, 14.372, 5.633], [14.6, 5.975, 5.568], [5.566, 3.852, 12.21], [7.865, 1.006, 5.784], [7.412, 4.605, 7.959], [10.506, 10.045, 13.579], [4.513, 14.345, 12.252], [10.547, 1.971, 12.465], [11.246, 13.794, 0.523], [14.49, 12.552, 8.546], [7.003, 10.354, 2.653], [1.838, 2.298, 12.687], [5.419, 9.832, 0.239], [1.891, 6.34, 11.815], [0.194, 1.176, 3.3], [1.238, 3.222, 8.445], [11.387, 5.296, 8.299], [5.773, 8.154, 10.516]], "Te": [[13.538, 3.659, 6.97], [5.432, 13.398, 8.467], [7.563, 6.072, 13.728], [4.986, 6.922, 0.928], [2.3, 12.948, 9.814], [7.726, 8.825, 13.203], [8.744, 11.095, 10.449], [2.989, 2.272, 6.284], [3.737, 2.055, 10.58], [5.535, 5.494, 5.759], [8.278, 3.265, 10.656], [10.015, 0.589, 8.56], [10.187, 4.446, 1.278], [12.356, 6.069, 3.485], [13.205, 11.117, 14.569], [4.836, 9.064, 8.028], [7.519, 13.166, 6.683], [1.936, 5.952, 7.783], [14.375, 4.204, 0.521], [5.924, 1.508, 3.774], [4.798, 9.406, 4.439], [13.089, 13.133, 10.968], [9.728, 4.253, 6.283], [5.04, 4.25, 1.819], [1.755, 4.22, 4.104], [12.347, 8.584, 11.328], [9.252, 0.577, 1.961], [14.429, 0.431, 7.601], [5.727, 1.09, 14.258], [4.822, 5.506, 10.001], [2.432, 12.788, 5.627], [12.112, 1.809, 9.891], [14.741, 7.003, 9.592], [11.851, 10.249, 3.632], [8.264, 7.201, 2.926], [12.327, 7.621, 6.994], [2.669, 10.391, 1.276], [6.106, 13.034, 2.834], [1.532, 12.991, 12.807], [0.398, 13.399, 0.56], [5.996, 11.863, 13.129], [9.743, 13.968, 12.92], [2.576, 0.146, 1.549], [8.879, 7.065, 9.567], [0.762, 8.912, 4.555], [12.804, 1.289, 14.242], [8.523, 2.728, 14.668], [0.218, 9.575, 8.437], [11.662, 4.881, 12.0], [3.425, 8.992, 12.025], [13.536, 13.446, 3.45], [3.143, 4.509, 13.883], [9.574, 13.424, 4.119], [6.218, 2.094, 7.852], [6.87, 14.302, 10.66], [10.941, 7.915, 0.573], [12.364, 2.35, 4.054], [14.777, 3.937, 11.323], [1.165, 6.047, 1.968], [8.344, 9.0, 6.532], [9.336, 11.468, 0.996], [11.697, 11.78, 7.061], [0.385, 7.886, 13.657]]}}, "structure_relaxed_by_dft": {"cubic_cell_side_angstrom": 15.063, "positions_angstrom": {"Ge": [[1.326, 0.347, 5.678], [14.258, 11.178, 5.408], [12.439, 3.039, 1.666], [9.391, 5.642, 11.851], [6.991, 7.882, 5.056], [3.346, 8.172, 2.721]], "In": [[10.97, 13.041, 9.591], [3.285, 12.92, 2.948], [10.632, 8.146, 4.942], [7.511, 13.917, 0.137], [2.759, 10.233, 9.604], [13.046, 6.449, 14.318]], "Sb": [[7.101, 4.211, 3.697], [10.81, 9.397, 9.414], [14.786, 11.133, 12.29], [13.99, 8.442, 2.538], [11.901, 14.43, 5.598], [14.945, 6.038, 5.666], [5.706, 3.954, 12.365], [8.011, 1.107, 5.918], [7.52, 4.718, 8.011], [10.558, 10.104, 13.802], [4.729, 14.647, 12.412], [10.679, 2.105, 12.723], [11.372, 14.087, 0.52], [14.9, 12.796, 8.687], [7.078, 10.595, 2.606], [1.927, 2.412, 12.908], [5.454, 10.04, 0.198], [1.784, 6.462, 11.976], [0.096, 0.988, 3.351], [1.16, 3.335, 8.538], [11.606, 5.235, 8.31], [5.773, 8.198, 10.712]], "Te": [[13.786, 3.649, 6.919], [5.651, 13.756, 8.716], [7.869, 6.231, 13.935], [5.157, 7.073, 0.873], [2.39, 13.024, 9.973], [7.884, 8.955, 13.377], [9.125, 11.286, 10.722], [2.895, 2.326, 6.403], [3.914, 2.135, 10.84], [5.684, 5.692, 5.818], [8.45, 3.381, 10.85], [10.167, 0.51, 8.719], [10.377, 4.572, 1.35], [12.603, 6.173, 3.6], [13.446, 11.329, 14.749], [4.974, 9.235, 8.22], [7.578, 13.486, 6.753], [1.859, 6.043, 7.994], [14.598, 4.298, 0.597], [6.035, 1.617, 3.91], [4.989, 9.551, 4.487], [13.439, 13.484, 11.05], [9.815, 4.342, 6.294], [5.034, 4.43, 1.847], [1.819, 4.392, 4.166], [12.638, 8.756, 11.516], [9.323, 0.522, 1.999], [14.558, 0.328, 7.595], [5.721, 1.116, 14.52], [4.861, 5.569, 10.133], [2.575, 13.1, 5.685], [12.187, 1.842, 10.06], [14.696, 7.16, 9.835], [12.143, 10.361, 3.755], [8.55, 7.458, 3.009], [12.478, 7.64, 7.124], [2.807, 10.513, 1.359], [6.115, 13.237, 2.733], [1.662, 13.138, 13.201], [0.262, 13.429, 0.573], [6.117, 12.072, 13.365], [9.855, 14.293, 13.178], [2.414, 0.249, 1.725], [9.041, 7.164, 9.718], [0.811, 9.031, 4.636], [12.909, 1.4, 14.657], [8.704, 2.77, 0.01], [0.162, 9.649, 8.648], [11.919, 4.98, 12.191], [3.381, 9.102, 12.161], [13.796, 13.488, 3.554], [3.205, 4.668, 14.013], [9.623, 13.502, 4.137], [6.33, 2.179, 7.943], [7.141, 14.665, 10.915], [11.232, 8.085, 0.638], [12.209, 2.157, 4.093], [15.041, 3.96, 11.561], [1.239, 6.144, 1.977], [8.512, 9.226, 6.659], [9.472, 11.637, 0.928], [11.822, 11.877, 7.141], [0.337, 7.994, 13.882]]}}, "run_times": ["melt and quench on a learned NEP in LAMMPS, and an anneal on PET-MAD-S 1.6, 6 runs (97 to 103 atoms): 993 to 1,352 s each on 4 vCPUs (AMD EPYC).", "r²SCAN+rVV10 relaxation in VASP, 6 runs (97 to 103 atoms): 611 to 2,704 s each on 16 vCPUs (AMD EPYC, Intel Xeon).", "r²SCAN response to a field in VASP, 3 runs (97 to 103 atoms): 3,047 to 6,725 s each on 16 vCPUs (AMD EPYC, Intel Xeon).", "r²SCAN+rVV10 elastic constants in VASP, 6 runs (97 to 103 atoms): 1,007 to 2,270 s each on 16 vCPUs (AMD EPYC, Intel Xeon).", "HSE06 levels in VASP, 4 runs (97 to 103 atoms): 184 to 245 s each on 16 vCPUs (AMD EPYC, Intel Xeon).", "r²SCAN optical spectrum in VASP, 4 runs (97 to 103 atoms): 509 to 975 s each on 16 vCPUs (AMD EPYC, Intel Xeon).", "r²SCAN+rVV10 force constants in VASP (103 atoms): 616 s on 16 vCPUs (AMD EPYC).", "r²SCAN response to a field in VASP, with no result: 9,258 s on 16 vCPUs (AMD EPYC)."]}